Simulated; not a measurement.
{"formula": "Sr2MgIrO6", "space_group": "I4/m", "property": "orbital make-up of the electronic states", "method": {"name": "r²SCAN, with Löwdin's projections of the states", "program": "our DFT code", "known_error": "In our tests on 61 crystals, our DFT code and VASP agreed within 0.05 eV on a centre and 1 point on a share nine times in ten, but another choice of orbitals often changes a share by 10 to 60% of itself, and typically moves a centre by 0.1 eV, or by 0.3 for an early metal's d and 0.7 for a metal's p."}, "notes": ["Our DFT code projects the states on free atoms' orbitals, made orthogonal by Löwdin's method, and our own script averages over energy, so counts and shares are approximate.", "A shell's centre is the mean energy of the middle 80% of its filled states, over all its element's atoms, and its marks are the means around their 10% and 90% points. Its count includes its share of the bonds, so a formally empty shell has one too.", "What a shell has below the lowest energy that is counted, as in the 2s bands of N, O and F, is left out, so its count can be short.", "Energies are from the valence-band top, and states are counted down to −12 eV. A shell may have gaps between its marks, so its centre is a mean and needn't be a level. Weight in a distant band can pull a mark far out, and the centre too.", "The shares of the highest filled and the lowest empty state are means over any states that are degenerate with them. Those within 0.3 eV can differ, since a flatter band nearby can outweigh that state.", "The rest of the states lies in shells that aren't named, such as most elements' outer s, or in no orbital, as between the atoms. Most metals' empty p shells aren't projected on, so their neighbours' counts and shares take in part of that weight.", "The empty d shell of Sr is projected on for the shares, and not for the counts.", "The d shell of Sr is wide enough to take in part of the neighbours' states, so its weight in the filled states can be too high.", "These states are calculated without spin–orbit coupling, which would split Ir 5d.", "The remaining notes are on the crystal's structure and ground state.", "The magnetic orders were compared without spin–orbit coupling, which is strong on Ir, and can change which is lowest.", "r²SCAN can choose the wrong magnetic order, or give one to a crystal that really has none."], "caution": "The crystal's structure or ground state is in some doubt; see the notes after the results.", "structure": {"cell": {"a": 5.554, "c": 7.935}, "sites": [["Sr", "4d", 0, 0.5, 0.25], ["Mg", "2a", 0, 0, 0], ["Ir", "2b", 0, 0, 0.5], ["O", "4e", 0, 0, 0.2575], ["O", "8h", 0.2241, 0.2913, 0]], "relaxed_in": "r²SCAN", "starting_structure": "a calculated one from the Open Quantum Materials Database"}, "values": {"filled_shells": {"Ir 5d": {"electrons_per_atom": 6.0, "centre_eV": -5.37, "lower_mark_eV": -6.8, "upper_mark_eV": -0.5}, "O 2p": {"electrons_per_atom": 5.1, "centre_eV": -2.96, "lower_mark_eV": -6.2, "upper_mark_eV": -1.0}}, "shares_within_0.3_eV_of_the_valence_band_top_percent": {"O 2p": 61, "Ir 5d": 34, "Sr 4d": 3, "the rest": 2}, "shares_within_0.3_eV_of_the_conduction_band_bottom_percent": {"Ir 5d": 52, "O 2p": 40, "Sr 4d": 5, "the rest": 3}, "shares_of_the_highest_filled_state_percent": {"O 2p": 60, "Ir 5d": 35, "Sr 4d": 3, "the rest": 2}, "shares_of_the_lowest_empty_state_percent": {"Ir 5d": 56, "O 2p": 34, "Sr 4d": 6, "the rest": 4}}, "ground_state": {"method": "r²SCAN", "program": "our DFT code", "energy_above_hull_meV_per_atom": 0, "magnetic_order": "antiferromagnetic", "kind_of_order_is_decided_in_this_method": false}, "notes_on_the_results": {"notes": ["The remaining notes are on the crystal's structure and ground state.", "The crystal's relaxation began in space group R-3 with 10 atoms in the primitive cell, and didn't keep that symmetry, though it ended within 0.03 Å of some that it had lacked.", "The magnetic order is undecided, since the states that were compared may fill their orbitals differently.", "Without a U, the gap in r²SCAN of a compound with moments on an open d shell can be several times too narrow."]}, "run_times": {"this_property": ["Our DFT code, r²SCAN single point with density of states, 2 runs (20 atoms, 144 k-points, 700-point k-mesh for the density of states, spin-polarised): 2.0 to 2.3 min each on 16 vCPUs (AMD EPYC).", "Of these, the runs added for the analysis of the shells (methods run: r²SCAN) used 37 vCPU-minutes.", "Of these, the runs added for the analysis of the band edges (methods run: r²SCAN) used 32 vCPU-minutes.", "A calculation may also rest on runs that weren't added for it."]}}